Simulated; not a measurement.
{"formula": "Na2In(CO3)(PO4)", "space_group": "P2_1/m", "property": "relaxed structure and formation energy", "method": {"name": "r²SCAN", "program": "dft", "known_error": "On oxides and halides in our tests, it missed measured formation enthalpies by 0.07 eV per atom and volumes by 1% on average. Its competing phases and elements may have used any of our builds. Put on one zero, their energies agreed within 0.13 meV per atom in nine of ten, but about one magnetic run in fifty ended in another state."}, "notes": ["The hull is built from a list of measured and predicted phases of these elements, in the same method. Most of those were relaxed by a learned potential and then loosely by DFT, which in a few left the potential's cell as it was.", "A label such as O1 counts that element's sites, in the structure's order.", "Our list of phases has no other structure of this formula, so none was compared.", "The relaxed crystal is itself among the listed phases, one from the Materials Project.", "The gap in r²SCAN is typically 20 to 30% too narrow, by our tests."], "values": {"formation_energy_eV_per_atom": -2.091, "energy_above_hull_meV_per_atom": 20, "cohesive_energy_eV_per_atom": 5.04, "band_gap_eV": 3.69, "gap_is_direct": true, "least_direct_gap_eV": 3.69, "density_g_per_cm3": 3.29, "volume_Å3_per_atom": 13.29, "magnetic_order": "none", "dimensions_of_bonding": 3, "is_polar": false, "nearest_neighbours_Å": {"C–O": 1.25, "P–O": 1.53, "In–O": 2.12, "Na–O": 2.24}, "neighbours": {"Na": "6 O at 2.24 to 2.75 Å [1 more O at 3.27 Å]", "In": "6 O at 2.12 to 2.26 Å [InO₆ octahedron, angles 60 to 114°]", "C": "3 O (1 at 1.25, 1 at 1.30 and 1 at 1.32 Å)", "P": "4 O (2 at 1.53, 1 at 1.55 and 1 at 1.56 Å)", "O1 and O4": "1 C at 1.30 to 1.32 Å, 1 In at 2.17 to 2.26 Å and 2 Na at 2.33 to 2.37 Å", "O2": "1 C at 1.25 Å and 2 Na at 2.24 Å", "O3 and O5": "1 P at 1.55 to 1.56 Å, 1 In at 2.12 to 2.16 Å (P–O–In 121 to 123°) and 2 Na at 2.52 to 2.75 Å", "O6": "1 P at 1.53 Å, 1 In at 2.14 Å (P–O–In 136°) and 1 Na at 2.48 Å"}, "shortest_distances_of_other_pairs_Å": {"Na–In": 3.19, "Na–Na": 3.32}, "lowest_mixture_of_other_formulas": [{"formula": "Na3In(PO4)2", "space_group": "C2/m", "share_of_atoms": 0.583, "formation_energy_eV_per_atom": -2.376, "structure_is_from": "the Materials Project"}, {"formula": "NaIn(CO3)2", "space_group": "R-3", "share_of_atoms": 0.417, "formation_energy_eV_per_atom": -1.739, "structure_is_from": "Alexandria"}], "energy_above_that_mixture_meV_per_atom": 20}, "structure": {"cell": {"a": 5.211, "b": 6.726, "c": 9.098, "beta": 89.16}, "sites": [["Na", "4f", 0.2337, 0.0028, 0.2149], ["In", "2e", 0.2177, 0.25, 0.6345], ["C", "2e", 0.2752, 0.25, 0.921], ["P", "2e", 0.7172, 0.25, 0.4218], ["O", "2e", 0.048, 0.25, 0.8642], ["O", "2e", 0.3154, 0.25, 0.0558], ["O", "2e", 0.4178, 0.25, 0.4296], ["O", "2e", 0.4659, 0.25, 0.8237], ["O", "2e", 0.8159, 0.25, 0.5815], ["O", "4f", 0.1855, 0.5658, 0.6606]], "relaxed_in": "r²SCAN", "before_relaxation": {"source": "a calculated one from the Materials Project", "space_group": "P2_1/m", "cell": {"a": 5.274, "b": 6.828, "c": 9.14, "beta": 90.43}, "sites": [["Na", "4f", 0.2325, 0.0023, 0.2209], ["In", "2e", 0.2265, 0.25, 0.6404], ["C", "2e", 0.269, 0.25, 0.9303], ["P", "2e", 0.7125, 0.25, 0.4214], ["O", "2e", 0.0466, 0.25, 0.8644], ["O", "2e", 0.2973, 0.25, 0.0667], ["O", "2e", 0.414, 0.25, 0.4323], ["O", "2e", 0.4668, 0.25, 0.8398], ["O", "2e", 0.821, 0.25, 0.5813], ["O", "4f", 0.1982, 0.5671, 0.6631]]}}, "notes_on_the_results": {"notes": ["DFT reaches this structure both by itself and after a learned potential has taken the relaxation's first steps. No distortion of lower symmetry was looked for, except any that an order of spins or orbitals brings, so the crystal may be unstable against one.", "Through its 6 O, Na shares faces with 1 Na and 1 In, an edge with 1 Na, and corners with 2 In, 3 C and 3 P. Through its 6 O, In shares faces with 2 Na, an edge with 1 C, and corners with 4 Na and 4 P. Through its 3 O, C shares an edge with 1 In, and corners with 6 Na. Through its 4 O, P shares corners with 6 Na and 4 In.", "The formation energy is relative to bcc Na, tetragonal In, graphite, black P (measured enthalpies usually start from red P or else from white P, which lies higher) and O₂ molecules.", "No moments survive from a start with parallel spins.", "The band gap is direct, at Γ."]}, "run_times": {"relaxation_and_ground_state": ["The learned potential PET-MAD, first guess at the structure, which DFT may not use (24 atoms): 15 s on 4 vCPUs (AMD EPYC).", "r²SCAN single point, 3 runs (24 atoms): from 6 s to 10 s (both of those: 36 k-points, spin-polarised) on 16 vCPUs, summing to 22 s.", "r²SCAN relaxation, 2 runs (24 atoms, 6 steps): 7 s (36 k-points) and 7 s (24 k-points) on 16 vCPUs (AMD EPYC).", "r²SCAN single point with band energies (24 atoms, 36 k-points, bands at 93 k-points): 8 s on 16 vCPUs (AMD EPYC).", "r²SCAN single point with band energies (24 atoms, 36 k-points, bands at 5 k-points): 7 s on 4 vCPUs (AMD EPYC).", "Together these used 13 vCPU-minutes."]}}